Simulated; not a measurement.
{"formula": "SrTiO3", "space_group": "I4/mcm", "property": "point defect", "of": {"defect": "interstitial O"}, "method": {"name": "HSE06 supercell at one k-point, with the atoms held where r²SCAN left them after a search in PBEsol, and corrected for its size", "program": "VASP 6.6.1, with our DFT code for the band gap and the permittivities, and pydefect 0.10.1 for the correction", "known_error": "This sort of defect wasn't checked systematically, but donors' levels deeper than 0.1 eV were 0.3 eV from measured ones on average, and anion vacancies' 0.5 eV."}, "notes": ["Charges from 0 to −2 were calculated, in a supercell of 60 atoms whose images lie 9.6 Å apart. There, at one mean-value k-point, away from Γ, VASP relaxed nine defect structures with PBEsol, and then, with r²SCAN, the best at each charge that the defect held. A relaxation stops, often at its first step in the second functional, once it is predicted to gain under 4 meV more in the first or 8 meV in the second, and that gain is counted. One that runs out of steps may have up to 50 meV left. The size correction (after Kumagai and Oba) uses a static permittivity taken as over 200. In our DFT code's perturbation theory with r²SCAN a polar vibration is imaginary, at 88i cm⁻¹, so the crystal has no static permittivity of its own, and that vibration is taken as real and very soft.", "Only its likeliest places were calculated, so a lower one may have been missed. Only the nearest neighbours are listed, so longer bonds may be left out.", "In such a compound of Ti, HSE06's gap may be too wide as well as too narrow, and the levels' depths err with it.", "The remaining notes are on the crystal's structure and ground state.", "The gap in r²SCAN is typically 20 to 30% too narrow, by our tests."], "caution": "Some of these results are doubtful; see the notes after them.", "structure": {"cell": {"a": 5.518, "c": 7.827}, "sites": [["Sr", "4b", 0, 0.5, 0.25], ["Ti", "4c", 0, 0, 0], ["O", "4a", 0, 0, 0.25], ["O", "8h", 0.2333, 0.7333, 0]], "relaxed_in": "r²SCAN", "starting_structure": "a calculated one from the Materials Project"}, "values": {"host_band_gap_eV": 3.39, "stable_charges": [0, -2], "further_charges_may_be_stable": true, "transition_levels": [{"charges": "0/-2", "above_valence_band_eV": 2.25, "below_conduction_band_eV": 1.14}]}, "ground_state": {"method": "r²SCAN", "program": "our DFT code", "energy_above_hull_meV_per_atom": 0, "magnetic_order": "none"}, "notes_on_the_results": {"notes": ["By its imaginary polar vibration the perfect crystal would distort at 0 K, and these numbers are for the undistorted form.", "VASP then ran HSE06 on four of the defect's structures and on the perfect cell, with the atoms held. Those are the states that were stable in r²SCAN or might become so, and the hybrid hasn't tested any other charge. The valence-band top is the perfect cell's highest level, moved by r²SCAN's step from its k-point to the true top, and the gap of 3.4 eV is HSE06's by our DFT code.", "As the Fermi level rises through the gap, the defect's charge goes from 0 to −2. (0/−2) lies 2.25 eV above the valence-band top and 1.14 eV below the conduction-band bottom. It takes more than one electron at once (negative U), and there the charge −1 lies 0.50 eV higher. No positive state was found to be stable in the gap.", "Counting from the valence-band top, the study from r²SCAN's energies, in the same gap, has (0/−2) at 2.14 eV.", "At a charge of −2, it has 2 Ti at 1.96 Å, 1 O at 2.19 Å and 2 Sr at 2.35 Å, and one O atom has moved 1.1 Å away from it. At a charge of 0, it has 1 O at 1.45 Å, and one O atom has moved 0.7 Å away from it.", "At a charge of 0, HSE06 leaves a force of 1.0 eV/Å, net of any in the perfect cell, on an atom, so that state might gain up to some tenths of an eV by relaxing.", "No run was made at a positive charge, since the search stops where PBEsol shows no level of the defect's own for more holes, so such a state isn't ruled out."]}, "run_times": {"this_property": ["Our DFT code, r²SCAN single point, 2 runs (10 atoms): 5 s (75 k-points) and 8 s (7×7×7 k-mesh) on 4 vCPUs (AMD EPYC).", "Our DFT code, HSE06 single point with band energies (10 atoms, 75 k-points, bands at 3 k-points): 20 s on 16 vCPUs (AMD EPYC).", "Our DFT code, r²SCAN single point with band energies (10 atoms, 6×6×6 k-mesh, bands at 4 k-points): 7 s on 4 vCPUs (AMD EPYC).", "Our DFT code, r²SCAN DFPT Γ-point phonons, permittivity and Born charges with their ground state (10 atoms, 5×5×5 k-mesh, further k-points of its own for the field's response): 16 s on 16 vCPUs (AMD EPYC).", "pydefect, finite-size charge corrections, 16 runs: 2 to 3 s each on 4 vCPUs (AMD EPYC), summing to 38 s.", "Its runs, timed or not, include those on the perfect crystal, and the semilocal search for the defect's structures."]}}